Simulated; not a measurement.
{"formula": "Fe2GaAl", "space_group": "P4/mmm", "property": "relaxed structure and formation energy", "method": {"name": "r²SCAN", "program": "dft", "known_error": "On magnetic metals in our tests, it missed measured formation enthalpies by 0.08 eV per atom and volumes by 2% on average. Its competing phases and elements may have used one too. Put on one zero, their energies agreed within 0.13 meV per atom in nine of ten, but about one magnetic run in fifty ended in another state."}, "notes": ["A learned potential took the relaxation's first steps, and DFT finished it. No distortion of lower symmetry was looked for, except any that an order of spins or orbitals brings, so the crystal may be unstable against one.", "The hull is built from a list of measured and predicted phases of these elements, in the same method. Most of those were relaxed by a learned potential and then loosely by DFT, which in a few left the potential's cell as it was.", "In our tests the cohesive energies of 22 transition metals missed by 0.4 eV per atom on average, and a compound carries its elements' errors in proportion.", "The states at the Fermi level are averaged over about 0.1 eV.", "The formation energy is relative to ferromagnetic bcc Fe, α-Ga and fcc Al.", "r²SCAN puts the magnetic metals Cr, Fe and Co too low in energy beside many of their compounds, so one that has been made can seem unstable, most of all where that element is among its competing phases. In our tests, the formation energies of CoSb, Co₂P, Zr₂Co, HfCo₂, FeGe, FeSi and Cr₃Si lay about 0.1 to 0.2 eV per atom above measured ones, but those of Pt's alloys with Cr or Fe (CrPt₃, FePt, FePt₃ and Fe₃Pt) lay about as far below.", "r²SCAN can give a metal moments that are too large, or that the real one lacks, and can choose the wrong order."], "caution": "Some of these results are doubtful; see the notes after them.", "values": {"formation_energy_eV_per_atom": -0.19, "energy_above_hull_meV_per_atom": 0, "cohesive_energy_eV_per_atom": 4.13, "band_gap_eV": 0.0, "states_at_fermi_level_per_eV_per_atom": 0.23, "unenhanced_sommerfeld_coefficient_mJ_per_K2_per_mol_of_atoms": 0.53, "density_g_per_cm3": 6.77, "volume_Å3_per_atom": 12.78, "magnetic_order": "antiferromagnetic", "kind_of_order_is_decided_in_this_method": true, "net_moment_μB_per_formula_unit": 0.0, "dimensions_of_bonding": 3, "is_polar": false, "nearest_neighbours_Å": {"Fe–Fe": 2.61, "Ga–Al": 2.61}, "neighbours": {"Fe": "4 Fe at 2.61 Å, 4 Ga at 2.63 Å and 4 Al at 2.63 Å [cuboctahedron]", "Ga": "4 Al at 2.61 Å and 8 Fe at 2.63 Å [cuboctahedron]", "Al": "4 Ga at 2.61 Å and 8 Fe at 2.63 Å [cuboctahedron]"}, "shortest_distances_of_other_pairs_Å": {"Ga–Ga": 3.69, "Al–Al": 3.69}, "lowest_mixture_of_other_formulas": [{"formula": "Fe2Al", "space_group": "P-3m1", "share_of_atoms": 0.429, "formation_energy_eV_per_atom": -0.227, "structure_is_from": "Alexandria"}, {"formula": "FeGa3", "space_group": "P4_2/mnm", "share_of_atoms": 0.286, "formation_energy_eV_per_atom": -0.103, "structure_is_from": "the Materials Project"}, {"formula": "Fe4GaAl3", "space_group": "Pmmm", "share_of_atoms": 0.286, "formation_energy_eV_per_atom": -0.222, "structure_is_from": "Alexandria"}], "energy_above_that_mixture_meV_per_atom": 0}, "structure": {"cell": {"a": 3.69, "c": 3.754}, "sites": [["Fe", "2e", 0, 0.5, 0.5], ["Ga", "1a", 0, 0, 0], ["Al", "1c", 0.5, 0.5, 0]], "relaxed_in": "r²SCAN", "before_relaxation": {"source": "a calculated one from the Alexandria database", "space_group": "P4/mmm", "cell": {"a": 4.071, "c": 2.888}, "sites": [["Fe", "2e", 0, 0.5, 0.5], ["Ga", "1a", 0, 0, 0], ["Al", "1c", 0.5, 0.5, 0]]}}, "notes_on_the_results": {"notes": ["The crystal's relaxation moved far from the starting structure.", "Another structure of this formula, one built by analogy with a form of Co₂GaAl, in space group P4/mmm too but with its atoms arranged differently, lies 75 meV per atom above the crystal.", "It has no gap, as the valence and conduction bands overlap, by at least 0.64 eV."]}, "run_times": {"relaxation_and_ground_state": ["The learned potential PET-OMat, first guess at the structure, which DFT may not use (4 atoms): 8 s on 4 vCPUs (Intel Xeon).", "r²SCAN single point, 21 runs: from 5 s (4 atoms, 588 k-points, light settings) to 20 s (8 atoms, 968 k-points, spin-polarised) on 4 vCPUs (AMD EPYC), summing to 3.4 min.", "r²SCAN relaxation, 2 runs (4 atoms, spin-polarised): 13 s (686 k-points, 6 steps) and 30 s (784 k-points, 14 steps) on 4 vCPUs (AMD EPYC).", "r²SCAN relaxation, 5 runs (spin-polarised): from 10 s (8 atoms, 400 k-points, 6 steps) to 16 s (4 atoms, 3,888 k-points, 5 steps) on 16 vCPUs (AMD EPYC), summing to 60 s.", "r²SCAN single point with band energies, 2 runs (8 atoms, 968 k-points, spin-polarised): 11 s (bands at 205 k-points) and 16 s (bands at 620 k-points) on 16 vCPUs (AMD EPYC).", "r²SCAN single point with band energies, 2 runs (8 atoms, 968 k-points, spin-polarised): 15 s (bands at 14 k-points) and 16 s (bands at 17 k-points) on 4 vCPUs (AMD EPYC).", "Together these used 42 vCPU-minutes."]}}